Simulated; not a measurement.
{"formula": "YbSe", "space_group": "Fm-3m", "property": "the thermal expansion, the Grüneisen parameter, and the volume and bulk modulus when warm", "method": {"name": "quasi-harmonic phonons, starting from the crystal as relaxed in r²SCAN+rVV10", "program": "The DFT code; the learned potential PET-OMat", "settings": {"functional": "r2SCAN", "axes": false}, "run_in": "r²SCAN+rVV10", "by_quantity": ["bulk modulus: r²SCAN+rVV10, Reuss's bound at 300 K", "Grüneisen parameter, linear thermal expansion: r²SCAN+rVV10, quasi-harmonic to first order, at 300 K", "heat capacity: r²SCAN+rVV10, quasi-harmonic to first order, at constant pressure, with the electrons' part, if any, at 300 K", "mean linear thermal expansion: r²SCAN+rVV10, quasi-harmonic to first order"], "in_general": "Phonons at a few wavevectors are calculated with the crystal pulled and pushed, after relaxing it in the chosen functional. Grüneisen's relation gives the expansion, at the volume of 0 K. Further anharmonicity and magnetic disorder are left out. For 50 simple crystals at 300 K, PBEsol and r²SCAN were typically 5–10% off measurement, and one time in ten a quarter off (Adachi, 2009; Corruccini and Gniewek, 1961; others). The DFT code gives the forces and stresses. Our own scripts take the compliance and the phonons by finite differences, and sum over the modes. Learned potentials, on structures that they relaxed, usually guide the choice of wavevectors and swelling.", "caveats": ["Learned potentials only chose its wavevectors and screened its stability.", "Here the full approximation takes each frequency as a straight line in the strain. In our test on seven cubic crystals, a fifth to a third of its rise over the first-order value came from that simplification.", "This first-order formula was chosen here over the full quasi-harmonic one because it matched measured expansions better, and this crystal may have been among those compared."]}, "structure": {"cell": {"a": 5.783}, "sites": [["Yb", "4a", 0, 0, 0], ["Se", "4b", 0.5, 0.5, 0.5]], "relaxed_in": "r²SCAN+rVV10", "starting_structure": "a measured one from the Crystallography Open Database"}, "values": {"mean_linear_thermal_expansion_at_300_K_by_r²SCAN+rVV10_in_10⁻⁶/K": 13.5, "mean_linear_thermal_expansion_from_300_to_1000_K_by_r²SCAN+rVV10_in_10⁻⁶/K": 13.7, "mean_Grüneisen_parameter_at_300_K_by_r²SCAN+rVV10": 1.43, "thermal_pressure_coefficient_at_300_K_by_r²SCAN+rVV10_in_MPa/K": 2.41, "Reuss_bulk_modulus_at_300_K_by_r²SCAN+rVV10_in_GPa": "57.3 (and 60.1 at 0 K without vibrations)", "heat_capacity_at_constant_pressure_at_300_K_by_r²SCAN+rVV10_in_J/(K·mol_of_atoms)": 25.1, "volume_at_300_K_with_vibrations_by_r²SCAN+rVV10_in_Å³_per_atom": "24.5 (and 24.18 without them)", "mean_linear_thermal_expansion_at_300_K_in_the_full_quasi-harmonic_approximation_by_r²SCAN+rVV10_in_10⁻⁶/K": 14.5, "share_of_the_positive_part_of_the_expansion_at_300_K_that_modes_with_a_negative_Grüneisen_parameter_cancel_by_r²SCAN+rVV10_in_%": 0}, "notes_on_the_results": {"notes": ["Thermal expansion, quasi-harmonic to first order, in the DFT code with r²SCAN+rVV10. The phonons are frozen waves at 5 special wavevectors, in supercells of up to 8 atoms, with the crystal pulled and pushed by up to 0.8%. The wavevectors were chosen by the learned potential PET-OMat, which gives 13.9 × 10⁻⁶/K for the mean coefficient, on a structure that the potential relaxed and DFT didn't. In our tests such a set typically missed a denser one's mean coefficient by 1%, and one time in ten by 4%.", "At 300 K the mean linear coefficient is 13.5 × 10⁻⁶/K. The mean coefficient is 10.6 at 100 K, 13.0 at 200 K, 13.7 at 400 K, 13.7 at 500 K, 13.7 at 700 K, 13.6 at 1000 K and 13.5 at 1300 K, and averages 13.7 from 300 to 1000 K. The modes and the stiffness are kept as at 0 K, so a real crystal's coefficient usually rises further when hot.", "At 300 K the coefficient is the mean Grüneisen parameter, 1.43, times the heat capacity, 1.69 J/(K cm³), over three times the bulk modulus, 59.3 GPa by Reuss's bound, all at the volume that zero-point motion gives at 0 K. The first two multiply to the thermal pressure coefficient, by which the pressure rises at fixed volume: 2.41 MPa/K. The full quasi-harmonic approximation, which lets the crystal soften as it swells, gives 14.5 × 10⁻⁶/K, which is no surer. Here the full approximation takes each frequency as a straight line in the strain. In our test on seven cubic crystals, a fifth to a third of its rise over the first-order value came from that simplification.", "The lower half of the modes, at 80 cm⁻¹ on average and with 87% of their kinetic energy on Yb, have a Grüneisen parameter of 1.23, and add 5.8 × 10⁻⁶/K to the mean coefficient. For the upper half (162 cm⁻¹, 87% on Se) those are 1.72 and 7.9. In our test, a finer set of wavevectors typically moved such a parameter by under 0.1, but by up to 0.4, and a frequency by up to 6%. The electrons add −0.2 × 10⁻⁶/K to the mean coefficient. No mode at these wavevectors has a negative Grüneisen parameter.", "Zero-point motion changes the static crystal's volume by +0.39%, and warming to 300 K by a further +0.92%, which makes 24.50 Å³ per atom. That takes the bulk modulus from the static crystal's 60.1 GPa to 57.3. The heat capacity at 300 K is 24.6 J/(K·mol of atoms) at constant volume, and 25.1 at constant pressure. Of each, 0.5 is the electrons'.", "The calculated modes' frequencies follow, in cm⁻¹ at the volume of 0 K, with each one's Grüneisen parameter under an even pressure in brackets. At q = (1/4, 1/4, 1/4), which stands for 12.5% of the zone: 2 × 60 (1.83), 77 (1.22), 2 × 153 (1.90), 171 (1.46). At q = (1/2, 0, 0), which stands for 12.5% of the zone: 2 × 47 (0.36), 94 (1.89), 2 × 160 (1.98), 163 (1.36). At q = (3/4, 1/4, 1/4), which stands for 37.5% of the zone: 76 (1.43), 82 (1.37), 97 (0.96), 155 (1.85), 161 (1.80), 172 (1.56). At q = (1/2, 1/2, 0), which stands for 25.0% of the zone: 64 (0.39), 87 (2.09), 109 (1.46), 148 (1.69), 165 (1.90), 168 (1.35). At W, which stands for 12.5% of the zone: 2 × 75 (0.61), 100 (1.72), 159 (1.55), 2 × 169 (1.83). Here q is in the reciprocal axes of the conventional cell.", "In DFT the crystal is stable at the wavevectors that were calculated, near the volume that zero-point motion gives it, and hasn't been tested elsewhere. The electrons are smeared by 0.25 eV, which can hide an instability that comes from states near the Fermi level. The crystal is stable throughout the zone in the learned potential PET-OMat, on a structure that the potential relaxed and DFT didn't. Left out are defects, melting and other changes of phase, and any anharmonicity beyond the modes' shift with strain. Yb keeps one valence at every temperature here, though in some real metals that changes, and the volume with it."], "on_the_method": {"caveats": ["The wavevectors were chosen by the learned potential PET-OMat, which gives 13.9 × 10⁻⁶/K for the mean coefficient, on a structure that the potential relaxed and DFT didn't. In our tests such a set typically missed a denser one's mean coefficient by 1%, and one time in ten by 4%.", "For the upper half (162 cm⁻¹, 87% on Se) those are 1.72 and 7.9. In our test, a finer set of wavevectors typically moved such a parameter by under 0.1, but by up to 0.4, and a frequency by up to 6%."]}}, "run_times": {"this_calculation": ["The learned potential PET-OMat, relaxation, and quasi-harmonic phonons in supercells (2-atom unit cell): 22 s on 4 vCPUs (Intel Xeon).", "r²SCAN+rVV10 single point, 14 runs: from 8 s (2 atoms, 17×17×17 k-mesh) to 5.3 min (8 atoms, 128 k-points) on 4 vCPUs, summing to 36 min.", "r²SCAN+rVV10 single point, 4 runs (8 atoms): from 98 s (150 k-points) to 3.1 min (160 k-points) on 16 vCPUs (AMD EPYC), summing to 9.3 min.", "Together these used 4.9 vCPU-hours."]}}